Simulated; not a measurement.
{"conductor": "NiAl (CsCl type)", "boundary": "Σ5 (210)[001] symmetric tilt boundary", "disorientation_deg": 36.9, "guest": "Cl in place of Ni", "series": ["The resistance that guests add to the Σ5 (210)[001] symmetric tilt boundary of NiAl (CsCl type)", "The resistance that Cl adds to conductors' grain boundaries"], "method": "Landauer transmission at zero bias between two semi-infinite perfect crystals, from plane-wave PAW DFT in our DFT code, in r²SCAN, PBEsol and LAK (the meta-GGA of Lebeda, Aschebrock and Kümmel), all on one structure. The junction's potential comes from a slab of 78 atoms, with about 15 Å or more of each crystal, k-points that span 38 Å or more, a Gaussian smearing of 0.1 eV and no search for lower electronic states. Each crystal's potential comes from a bulk run of its own. The plane waves fade out smoothly around 480 eV in r²SCAN, 390 eV in PBEsol and 570 eV in LAK. The conductance per area, G, is averaged over the electrons' energies at 300 K, with the atoms at rest, and is summed over 812 inequivalent k-points in r²SCAN, which the program refined. With G₁ and G₂ the perfect crystals' ballistic conductances, the specific resistance is 1/G − (1/G₁ + 1/G₂)/2, a formula that takes the arriving electrons' directions to be randomised. 1 fΩ m² is 10⁻¹⁵ Ω m². Those sizes and methods are of the cell with 5.45 guests per nm². The clean boundary has the same cutoffs, in its own repeat.", "structure_found_by": "The clean boundary is flat, ordered and at 0 K. 932 trials on interatomic potentials, ranked by the learned potential PET-MAD, proposed its forms, at the crystal's own composition. r²SCAN relaxed the best in a periodic bicrystal, whose boundaries are about 14 Å apart, and this is the lowest that ended soundly, or the simplest that ties with it. It was then set between two perfect crystals at r²SCAN's lattice, which were held at the offset of that bicrystal's grains, and r²SCAN relaxed the 21 Å between them again, in a slab with about 7 Å or more of each. At 1.36 guests per nm², a learned potential proposed the guest's sites, r²SCAN relaxed 6 of them, and the lowest sound one was taken. Each denser cell starts from that site in a smaller repeat, with no new search, so it needn't be the lowest form at its coverage, and whether it would form wasn't calculated. Every cell was relaxed as a bicrystal with guests at one of its two boundaries, whose grains could part and slide, and then between perfect crystals as the clean one was. The guests are an ordered array, and not a random one. The dilute guest had no moment over 0.1 μB, so no cell has spin.", "tests": "On 15 ordered grain boundaries in 11 conductors, 25 Å of each crystal in the slab changed the resistance by at most 0.5%. Relaxing a region about 10 Å thicker around each of those boundaries changed its resistance by at most 2%. As a second code, SIESTA with TBtrans repeated 200 of our smaller ordered boundaries in PBEsol, on the same structures and by the same formula. Of those, 95 had a guest, and 183 were drawn at random. It gave no result on 2 more. Our DFT code's whole resistance differed from SIESTA's by a median 1.3%, and by at most 20%. In seven null tests, in which the guest was the host's own atom in a shaken supercell, the resistance came within 1.5% of the clean boundary's, and our margin for a real change is twice that. Without the refined run, what the guests add in the main method moved by a median 0.2% of the clean boundary's resistance, and by at most 3%, in 51 cells of 19 cases. A null test at copper's coherent twin was then 3.6% off, so without that run the margin is 7% at a boundary that reflects under a tenth.", "lab_check": "We found no usable measurement of what a known amount of an impurity adds to a boundary's resistance. On elemental metals' clean boundaries this method missed its lab check, as in earlier studies, since real polycrystals resisted up to several times as much.", "the_dilute_site": {"about": "In r²SCAN, PBEsol and RPBE, on r²SCAN's structures, scaled to each method's lattice, at a fixed length and at 0 K. A negative energy favours the boundary over the guest's lowest such site in the bulk. In 20 tests, twice the area moved such an energy by about 0.04 eV on average (3 to 6% of the mean size), and by 0.2 eV at most. The lab check above isn't of these energies.", "sort": "in place of Ni", "distance_from_the_boundary's_plane_A": 0.84, "segregation_energy_eV": {"r²SCAN": -1.43, "PBEsol": -1.09, "RPBE": -1.19}}, "by_coverage": [{"guests_per_nm2": 1.36, "guests'_spacing_along_their_rows_and_between_those_A": [8.6, 8.6], "doubts": ["Some of these results are doubtful; see the notes after them."], "results": {"r²SCAN": {"specific_resistance_fOhm_m2": 0.933, "conductance_per_fOhm_m2": 0.5221, "perfect_crystal's_ballistic_conductance_per_fOhm_m2": 1.02, "percent_of_channels_reflected": 48.7, "program's_estimate_of_the_k_sum's_error_in_the_conductance_percent": 0.7}, "PBEsol": {"specific_resistance_fOhm_m2": 0.886, "conductance_per_fOhm_m2": 0.5365, "perfect_crystal's_ballistic_conductance_per_fOhm_m2": 1.02, "percent_of_channels_reflected": 47.5, "program's_estimate_of_the_k_sum's_error_in_the_conductance_percent": 0.7}, "LAK": {"specific_resistance_fOhm_m2": 0.978, "conductance_per_fOhm_m2": 0.5092, "perfect_crystal's_ballistic_conductance_per_fOhm_m2": 1.01, "percent_of_channels_reflected": 49.8, "program's_estimate_of_the_k_sum's_error_in_the_conductance_percent": 0.7}}, "clean_boundary's_specific_resistance_fOhm_m2": {"r²SCAN": 0.817, "PBEsol": 0.783, "LAK": 0.851}, "added_resistance_fOhm_m2": {"r²SCAN": 0.116, "PBEsol": 0.103, "LAK": 0.127}, "added_as_percent_of_the_clean": {"r²SCAN": 14, "PBEsol": 13, "LAK": 15}, "agreement": "All 3 methods with a value have it raise the resistance, by 13% to 15%.", "in_r²SCAN": {"guest's_neighbours_within_1.25_times_its_shortest_bonds_A": {"Al": [2.19, 2.34, 2.34]}, "widening_over_the_clean_boundary_A": 0.14, "grains'_slide_from_the_start_A": 0.14, "largest_change_in_a_distance_under_3.5_A_from_the_start_A": 0.15, "guest's_Bader_charge_e": -1.16}, "notes_on_the_results": {"doubts": ["In r²SCAN and PBEsol and LAK this cell or the clean one lacks the second, refined self-consistent run, so their difference is less sure."]}}, {"guests_per_nm2": 2.73, "guests'_spacing_along_their_rows_and_between_those_A": [5.7, 6.4], "doubts": ["Some of these results are doubtful; see the notes after them."], "results": {"r²SCAN": {"specific_resistance_fOhm_m2": 1.28, "conductance_per_fOhm_m2": 0.4428, "perfect_crystal's_ballistic_conductance_per_fOhm_m2": 1.02, "percent_of_channels_reflected": 56.5, "program's_estimate_of_the_k_sum's_error_in_the_conductance_percent": 0.8}, "PBEsol": {"specific_resistance_fOhm_m2": 1.19, "conductance_per_fOhm_m2": 0.4613, "perfect_crystal's_ballistic_conductance_per_fOhm_m2": 1.02, "percent_of_channels_reflected": 54.9, "program's_estimate_of_the_k_sum's_error_in_the_conductance_percent": 0.7}, "LAK": {"specific_resistance_fOhm_m2": 1.35, "conductance_per_fOhm_m2": 0.4279, "perfect_crystal's_ballistic_conductance_per_fOhm_m2": 1.01, "percent_of_channels_reflected": 57.7, "program's_estimate_of_the_k_sum's_error_in_the_conductance_percent": 0.8}}, "clean_boundary's_specific_resistance_fOhm_m2": {"r²SCAN": 0.817, "PBEsol": 0.783, "LAK": 0.851}, "added_resistance_fOhm_m2": {"r²SCAN": 0.458, "PBEsol": 0.406, "LAK": 0.498}, "added_as_percent_of_the_clean": {"r²SCAN": 56, "PBEsol": 52, "LAK": 58}, "agreement": "All 3 methods with a value have it raise the resistance, by 52% to 58%.", "in_r²SCAN": {"guest's_neighbours_within_1.25_times_its_shortest_bonds_A": {"Al": [2.27, 2.37, 2.37], "Ni": [2.76]}, "widening_over_the_clean_boundary_A": 0.38, "grains'_slide_from_the_start_A": 0.67, "largest_change_in_a_distance_under_3.5_A_from_the_start_A": 1.06, "guest's_Bader_charge_e": -1.1}, "notes_on_the_results": {"doubts": ["From its start at the searched site the grains slid by 0.7 Å, and neighbours' distances changed by up to 1.1 Å. So the boundary has changed its form, and the added resistance includes that.", "In r²SCAN and PBEsol and LAK this cell or the clean one lacks the second, refined self-consistent run, so their difference is less sure."]}}, {"guests_per_nm2": 5.45, "guests'_spacing_along_their_rows_and_between_those_A": [2.9, 6.4], "doubts": ["Some of these results are doubtful; see the notes after them."], "results": {"r²SCAN": {"specific_resistance_fOhm_m2": 2.02, "conductance_per_fOhm_m2": 0.3332, "perfect_crystal's_ballistic_conductance_per_fOhm_m2": 1.02, "percent_of_channels_reflected": 67.2, "program's_estimate_of_the_k_sum's_error_in_the_conductance_percent": 0.8}, "PBEsol": {"specific_resistance_fOhm_m2": 1.87, "conductance_per_fOhm_m2": 0.3505, "perfect_crystal's_ballistic_conductance_per_fOhm_m2": 1.02, "percent_of_channels_reflected": 65.7, "program's_estimate_of_the_k_sum's_error_in_the_conductance_percent": 0.8}, "LAK": {"specific_resistance_fOhm_m2": 2.13, "conductance_per_fOhm_m2": 0.3206, "perfect_crystal's_ballistic_conductance_per_fOhm_m2": 1.01, "percent_of_channels_reflected": 68.4, "program's_estimate_of_the_k_sum's_error_in_the_conductance_percent": 0.7}}, "clean_boundary's_specific_resistance_fOhm_m2": {"r²SCAN": 0.817, "PBEsol": 0.783, "LAK": 0.851}, "added_resistance_fOhm_m2": {"r²SCAN": 1.2, "PBEsol": 1.09, "LAK": 1.28}, "added_as_percent_of_the_clean": {"r²SCAN": 147, "PBEsol": 139, "LAK": 151}, "agreement": "All 3 methods with a value have it raise the resistance, by 139% to 151%.", "in_r²SCAN": {"guest's_neighbours_within_1.25_times_its_shortest_bonds_A": {"Al": [2.34, 2.45, 2.45], "Ni": [2.71], "Cl": [2.86, 2.86]}, "widening_over_the_clean_boundary_A": 0.7, "grains'_slide_from_the_start_A": 0.88, "largest_change_in_a_distance_under_3.5_A_from_the_start_A": 1.24, "guest's_Bader_charge_e": -1.02}, "notes_on_the_results": {"doubts": ["From its start at the searched site the grains slid by 0.9 Å, and neighbours' distances changed by up to 1.2 Å. So the boundary has changed its form, and the added resistance includes that.", "In r²SCAN and PBEsol and LAK this cell or the clean one lacks the second, refined self-consistent run, so their difference is less sure."]}}], "the_boundary": {"about": "In r²SCAN, for the clean boundary in the periodic bicrystal. A bond joins unlike atoms within 3.1 Å. An atom is disturbed if its neighbours lie, as a root mean square, over a tenth of the shortest bond from their places in either grain.", "lattice_constants_A": [2.864, 2.864, 2.864], "energy_J_m2": 1.189, "excess_volume_A3_per_A2": 0.34, "repeat's_area_A2": 18.3, "the_boundary's_plane_is": "no mirror or glide plane", "disturbed_atoms_per_nm2": 43.6, "net_bonds_missing_per_nm2": 27.3, "shortest_distances_A": {"bicrystal": {"Al–Al": 2.8, "Al–Ni": 2.37, "Ni–Ni": 2.48}, "bulk": {"Al–Al": 2.86, "Al–Ni": 2.48, "Ni–Ni": 2.86}}}, "structure_at_5.45_guests_per_nm2": {"guest's_place_among_the_atoms_between_counted_from_0": 15, "repeat_in_the_plane_A": [[2.8638, 0.0, 0.0], [0.0, 6.4036, 0.0]], "lower_crystal": {"fills_the_heights_below_A": 4.258, "vectors_A": [[2.8638, 0.0, 0.0], [0.0, 6.4036, 0.0], [0.0, -2.5614, 1.2807]], "atoms_A": [["Ni", -0.717, 4.911, 5.219], ["Al", 0.715, 4.271, 7.14]]}, "atoms_between_A": [["Al", 0.715, 2.988, 4.577], ["Ni", 2.147, 4.908, 5.211], ["Al", 0.715, 0.426, 5.864], ["Ni", 2.147, 2.348, 6.491], ["Al", 0.715, 4.278, 7.136], ["Ni", 2.147, 6.209, 7.798], ["Al", 0.715, 1.714, 8.424], ["Ni", 2.147, 3.637, 9.042], ["Al", 0.716, 5.544, 9.707], ["Ni", 2.147, 1.075, 10.388], ["Al", 0.716, 3.002, 10.96], ["Ni", 2.147, 4.863, 11.681], ["Al", 0.716, 0.371, 12.222], ["Al", 0.716, 4.446, 13.696], ["Ni", 2.148, 6.204, 14.136], ["Cl", 2.148, 2.515, 14.168], ["Al", 2.148, 1.195, 16.1], ["Ni", 0.716, 5.652, 16.275], ["Al", 2.148, 3.854, 17.158], ["Ni", 0.716, 1.936, 17.849], ["Al", 2.148, 6.33, 18.419], ["Ni", 0.716, 4.458, 19.104], ["Al", 2.148, 2.543, 19.765], ["Ni", 0.716, 0.608, 20.328], ["Al", 2.148, 5.09, 21.02], ["Ni", 0.716, 3.162, 21.693], ["Al", 2.148, 1.232, 22.288], ["Ni", 0.716, 5.718, 22.94], ["Al", 2.148, 3.801, 23.594], ["Ni", 0.716, 1.873, 24.219], ["Al", 2.148, 6.363, 24.858], ["Ni", 0.716, 4.446, 25.514]], "upper_crystal": {"fills_the_heights_above_A": 25.82, "vectors_A": [[-2.8638, 0.0, 0.0], [0.0, -6.4036, 0.0], [0.0, 2.5614, 1.2807]], "atoms_A": [["Ni", 3.58, 0.605, 20.377], ["Al", 2.148, 1.245, 22.298]]}}, "run_times": ["r²SCAN relaxation between two leads, in our DFT code (54 atoms): 8 s on one H200.", "r²SCAN relaxation of a bicrystal and its third vector, in our DFT code, 4 runs (88 to 176 atoms): 36 to 153 s each on 32 vCPUs (AMD EPYC, Intel Xeon).", "r²SCAN relaxation between two leads, in our DFT code, 3 runs (54 to 216 atoms): 58 to 753 s each on 32 vCPUs (AMD EPYC, Intel Xeon).", "r²SCAN transmission in our DFT code, 2 runs (156 to 312 atoms): 102 to 266 s each on one H100.", "PBEsol transmission in our DFT code, 3 runs (78 to 312 atoms): 51 to 216 s each on one H100.", "LAK transmission in our DFT code, 3 runs (78 to 312 atoms): 55 to 575 s each on one H100.", "r²SCAN transmission in our DFT code, 2 runs (78 atoms): 475 to 603 s each on 32 vCPUs (AMD EPYC, AMD EPYC 9755).", "r²SCAN relaxation of a bicrystal and its third vector, in our DFT code, 2 runs (44 atoms): 28 to 180 s each on 16 vCPUs (Intel Xeon, Intel Xeon 6975P-C).", "PBEsol transmission in our DFT code (78 atoms): 284 s on 32 vCPUs (AMD EPYC).", "LAK transmission in our DFT code (78 atoms): 948 s on 32 vCPUs (Intel Xeon)."]}